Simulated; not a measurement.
{"formula": "KInBr3", "space_group": "P-3", "property": "point defect", "of": {"defect": "interstitial H"}, "method": {"name": "HSE06 supercell at one k-point, with the atoms held where r²SCAN+rVV10 left them after a search in PBEsol, and corrected for its size", "program": "VASP 6.6.1, with our DFT code for the band gap and the permittivities, and pydefect 0.10.1 for the correction", "known_error": "Hydrogen's levels were 0.09 eV from measured ones on average in eight semiconductors, though in wide gaps it came out deep where a shallow state is also seen."}, "notes": ["Charges from +1 to −1 were calculated, in a supercell of 60 atoms whose images lie 13.7 Å apart. There, at one mean-value k-point, away from Γ, VASP relaxed 14 defect structures with PBEsol, and then, with r²SCAN+rVV10, the best at each charge that the defect held. A relaxation stops, often at its first step in the second functional, once it is predicted to gain under 4 meV more in the first or 8 meV in the second, and that gain is counted. One that runs out of steps may have up to 50 meV left. The size correction (after Kumagai and Oba) uses a static permittivity of 6.9 to 7.7 by axis.", "Only its likeliest places were calculated, so a lower one may have been missed. Only the nearest neighbours are listed, so longer bonds may be left out.", "The remaining notes are on the crystal's structure and ground state.", "The gap of a halide in r²SCAN+rVV10 is typically 25 to 35% too narrow, by our tests."], "caution": "Some of these results are doubtful; see the notes after them.", "structure": {"cell": {"a": 8.469, "c": 10.733}, "sites": [["K", "2c", 0, 0, 0.2379], ["K", "2d", "1/3", "2/3", 0.3714], ["In", "2d", "1/3", "2/3", 0.7428], ["In", "2d", "1/3", "2/3", 0.997], ["Br", "6g", 0.086, 0.3898, 0.1243], ["Br", "6g", 0.0956, 0.3811, 0.6193]], "relaxed_in": "r²SCAN+rVV10", "starting_structure": "a calculated one from the Materials Project"}, "values": {"host_band_gap_eV": 3.32, "stable_charges": [1, -1], "further_charges_may_be_stable": true, "transition_levels": [{"charges": "+1/-1", "above_valence_band_eV": 2.38, "below_conduction_band_eV": 0.95}]}, "ground_state": {"method": "r²SCAN+rVV10", "program": "our DFT code", "energy_above_hull_meV_per_atom": 0, "magnetic_order": "none"}, "notes_on_the_results": {"notes": ["VASP then ran HSE06 on three of the defect's structures and on the perfect cell, with the atoms held. Those are the states that were stable in r²SCAN or might become so, and the hybrid hasn't tested any other charge. The valence-band top is the perfect cell's highest level, moved by r²SCAN's step from its k-point to the true top, and the gap of 3.3 eV is HSE06's by our DFT code.", "As the Fermi level rises through the gap, the defect's charge goes from +1 to −1. (+1/−1) lies 2.38 eV above the valence-band top and 0.95 eV below the conduction-band bottom. It takes more than one electron at once, but there the charge 0 lies 0.00 eV higher, so near that a negative U isn't shown.", "Counting from the valence-band top, the study from r²SCAN+rVV10's energies, in the same gap, has (+1/0) at 2.19 eV; (0/−1) at 2.27 eV.", "At a charge of +1, it has 1 Br at 1.50 Å, and one In atom has moved 1.0 Å away from it. At a charge of −1, it has 1 In at 1.77 Å, and one Br atom has moved 0.9 Å away from it.", "HSE06 often makes so wide a gap too narrow, by a few tenths of an eV or, in the widest, by over 2 eV, so levels may lie further from one edge or both than is given, and one just inside the true gap may be missed."]}, "run_times": {"this_property": ["Our DFT code, r²SCAN single point (20 atoms, 18 k-points): 10 s on 4 vCPUs (AMD EPYC).", "Our DFT code, r²SCAN single point (20 atoms, 72 k-points): 9 s on 16 vCPUs (AMD EPYC).", "Our DFT code, r²SCAN single point with band energies, 2 runs (20 atoms, 18 k-points): 9 s (bands at 14 k-points) and 15 s (bands at 37 k-points) on 16 vCPUs (AMD EPYC).", "Our DFT code, r²SCAN single point with band energies (20 atoms, 18 k-points, bands at 7 k-points): 14 s on 4 vCPUs (AMD EPYC).", "Our DFT code, HSE06 single point (20 atoms, 18 k-points): 53 s on 32 vCPUs (AMD EPYC).", "Our DFT code, r²SCAN single point with band energies (20 atoms, 36 k-points, bands at 4 k-points): 13 s on 4 vCPUs (AMD EPYC).", "Our DFT code, r²SCAN DFPT Γ-point phonons, permittivity and Born charges with their ground state (20 atoms, 24 k-points, further k-points of its own for the field's response): 55 s on 16 vCPUs (AMD EPYC).", "pydefect, finite-size charge corrections, 16 runs: 2 to 3 s each on 4 vCPUs, summing to 38 s.", "Its runs, timed or not, include those on the perfect crystal, and the semilocal search for the defect's structures."]}}